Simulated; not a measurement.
{"formula": "Cs2SnSe3", "space_group": "C2/m", "property": "Seebeck coefficient against doping and temperature", "of": {"carriers": "electrons"}, "method": {"name": "Boltzmann equation at a constant relaxation time, on HSE06's bands with spin–orbit coupling, as our own script fitted them to its levels and r²SCAN's", "program": "The DFT code and BoltzTraP2 26.3.1", "known_error": "In our only tests with gaps over 1 eV in r²SCAN, on three oxides and TiCoSb, whose gaps reach 2.2 eV, it fell short of all 14 measured coefficients, typically by a third."}, "notes": ["BoltzTraP2 interpolated the bands from 124 k-points that symmetry leaves distinct, and misses further points near the edges by about 2 meV.", "Each mass is that of one parabolic band with as many electrons and the same conductivity or Seebeck coefficient.", "The values without an axis are for grains of all orientations side by side. In so low a symmetry the axes are the conductivity's principal ones, which are found anew at each doping and temperature.", "While one sign of carrier conducts, the coefficient depends on how the relaxation time changes with energy, and not on its length. The second set of values has scattering in proportion to the density of states, which in doped crystals missed measurements by more, nearly always falling short, and sometimes had the wrong sign.", "The highest power factor is sought among the dopings of 10¹⁷ to 10²¹ per cm³ that give the coefficient the carriers' own sign, and leave the Fermi level within 0.5 eV of the gap.", "Doping only moves the Fermi level in the static crystal's bands, which is crude at 10²¹ per cm³. Phonon drag and polarons are left out, and whether the crystal can be so doped or so heated isn't calculated.", "The remaining notes are on the crystal's structure and ground state.", "The gap in r²SCAN+rVV10 is typically 20 to 30% too narrow, by our tests."], "values": {"net_doping_per_cm3": [1e+18, 1e+19, 1e+20, 1e+21], "seebeck_coefficient_microvolt_per_K": {"300 K": [-459, -275, -144, -61], "600 K": [-625, -429, -247, -99], "900 K": [-693, -495, -301, -125]}, "seebeck_coefficient_with_scattering_by_density_of_states_microvolt_per_K": {"300 K": [-339, -148, -4, -37], "600 K": [-485, -289, -109, -46], "900 K": [-572, -374, -186, -70]}, "seebeck_coefficient_by_axis_microvolt_per_K": {"best conducting": {"300 K": [-478, -295, -167, -68], "600 K": [-649, -452, -267, -104], "900 K": [-707, -509, -314, -127]}, "second": {"300 K": [-434, -247, -105, -53], "600 K": [-592, -396, -224, -100], "900 K": [-685, -488, -297, -133]}, "third": {"300 K": [-458, -276, -141, -30], "600 K": [-600, -402, -208, -67], "900 K": [-649, -451, -257, -95]}}, "conductivity_over_relaxation_time_1e18_per_ohm_m_s": {"300 K": [0.04, 0.37, 2.5, 12], "600 K": [0.019, 0.19, 1.7, 11], "900 K": [0.014, 0.14, 1.3, 10]}, "conductivity_over_relaxation_time_by_axis_1e18_per_ohm_m_s": {"best conducting": {"300 K": [0.055, 0.52, 3.9, 25], "600 K": [0.033, 0.33, 3.0, 23], "900 K": [0.026, 0.26, 2.5, 21]}, "second": {"300 K": [0.04, 0.36, 2.1, 7.5], "600 K": [0.015, 0.14, 1.2, 7.2], "900 K": [0.0096, 0.096, 0.9, 6.7]}, "third": {"300 K": [0.024, 0.22, 1.5, 3.6], "600 K": [0.011, 0.11, 0.9, 3.7], "900 K": [0.0066, 0.065, 0.59, 3.4]}}, "fermi_level_above_the_conduction_band_bottom_eV": {"300 K": [-0.07, 0.0, 0.07, 0.19], "600 K": [-0.23, -0.11, 0.01, 0.18], "900 K": [-0.43, -0.25, -0.06, 0.16]}, "conductivity_mass_in_electron_masses": {"300 K": [0.71, 0.77, 1.1, 2.3], "600 K": [1.4, 1.5, 1.6, 2.5], "900 K": [2.0, 2.0, 2.1, 2.7]}, "seebeck_mass_in_electron_masses": {"300 K": [0.77, 0.83, 1.2, 2.1], "600 K": [1.4, 1.4, 1.5, 1.8], "900 K": [1.6, 1.6, 1.6, 1.6]}, "highest_power_factor_over_relaxation_time_1e10_W_per_m_K2_s": {"300 K": 5.5, "600 K": 13, "900 K": 18}, "doping_at_that_power_factor_per_cm3": {"300 K": 2e+20, "600 K": 4e+20, "900 K": 5e+20}, "seebeck_coefficient_at_that_power_factor_microvolt_per_K": {"300 K": -112, "600 K": -153, "900 K": -173}, "gap_of_these_bands_eV": 2.75}, "structure": {"cell": {"a": 14.515, "b": 7.469, "c": 10.479, "beta": 123.91}, "sites": [["Cs", "4i", 0.0863, 0, 0.3662], ["Cs", "4i", 0.3054, 0, 0.1792], ["Sn", "4i", 0.3794, 0, 0.8106], ["Se", "4g", 0, 0.2424, 0], ["Se", "4i", 0.1948, 0, 0.7707], ["Se", "4i", 0.3901, 0, 0.5834]], "relaxed_in": "r²SCAN+rVV10", "starting_structure": "a measured one from the Crystallography Open Database"}, "ground_state": {"method": "r²SCAN+rVV10", "program": "dft", "energy_above_hull_meV_per_atom": 0, "magnetic_order": "none"}, "notes_on_the_results": {"notes": ["The bands are r²SCAN's, corrected by a fit to HSE06's own levels at 48 k-points. Near the edges the fit misses a point that is left out of it by about 8 meV, on average.", "The bands have a gap of 2.75 eV, against a gap of 2.27 eV in r²SCAN with spin–orbit coupling.", "Within 0.3 eV of their bottom, the conduction bands have minima at Γ (one valley), at the zone-boundary point k = (1, 0, −0.5) (one valley, 0.06 eV higher) and at Γ (one valley, 0.17 eV higher). Here k is in the reciprocal axes of the conventional cell. Near the valence band's top the fit misses one of HSE06's own levels by 27 meV. Valleys with a barrier of under 15 meV between them count as one."]}, "run_times": {"this_property": ["r²SCAN single point, 2 runs (12 atoms): 8 s (24 k-points) and 13 s (96 k-points) on 4 vCPUs.", "r²SCAN single point with band energies, 3 runs (12 atoms, 24 k-points): from 14 s (bands at 17 k-points) to 24 s (bands at 60 k-points) on 4 vCPUs, summing to 53 s.", "r²SCAN+SOC single point with band energies, 6 runs (12 atoms, 24 k-points): from 9 s (bands at 4 k-points) to 52 s (bands at 86 k-points) on 16 vCPUs, summing to 3.0 min.", "Gaussian-process model of a hybrid's correction to the bands, 4 runs: 1 to 2 s each on 4 vCPUs (Intel Xeon), summing to 6 s.", "HSE06+SOC single point with band energies, 4 runs (12 atoms, 12 k-points, light settings): from 45 s (bands at 9 k-points) to 2.7 min (bands at 12 k-points) on 32 vCPUs, summing to 6.3 min.", "BoltzTraP2, band interpolation and Boltzmann transport (12 atoms, 13 bands, 124 irreducible k-points): 4 s on 4 vCPUs (Intel Xeon).", "BoltzTraP2, band interpolation and search for valleys (12 atoms, 13 bands, 124 irreducible k-points): 3 s on 4 vCPUs (Intel Xeon).", "Together these used 4.3 vCPU-hours."]}}